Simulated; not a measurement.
{"formula": "Sc2Zr4Ga3N3", "space_group": "C2/c", "property": "plasma frequency and Fermi velocity", "method": {"name": "r²SCAN", "program": "The DFT code and BoltzTraP2 26.3.1", "known_error": "In our tests on 28 metals, its plasma frequencies missed the measured ones by 13% in the median and were mostly too high, most of all in the magnets Fe and FeSn, at 1.7 and 2.6 times the measured."}, "notes": ["BoltzTraP2 interpolated the bands from 2913 irreducible k-points. The sums over the Fermi surface are at 300 K, without spin–orbit coupling. The plasma frequency is Drude's, unscreened. All electrons are taken to have one mean free path λ, which isn't calculated. Correlations that make electrons heavier are left out."], "values": {"plasma_frequency_eV": 3.22, "rms_fermi_velocity_1e5_m_per_s": 5.0, "resistivity_times_mean_free_path_1e-16_ohm_m2": 25.0, "lowest_plasma_frequency_eV": 2.09, "highest_plasma_frequency_eV": 3.66, "resistivity_times_mean_free_path_along_best_axis_1e-16_ohm_m2": 20.1, "resistivity_times_mean_free_path_along_worst_axis_1e-16_ohm_m2": 48.0}, "structure": {"cell": {"a": 9.791, "b": 5.654, "c": 14.272, "beta": 103.19}, "sites": [["Sc", "8f", 0.053, 0.0826, 0.9117], ["Zr", "8f", 0.1127, 0.4153, 0.0885], ["Zr", "8f", 0.2213, 0.4173, 0.4114], ["Ga", "4e", 0, 0.5787, 0.25], ["Ga", "8f", 0.1695, 0.0859, 0.2504], ["N", "4c", 0.25, 0.25, 0], ["N", "8f", 0.0828, 0.248, 0.5]], "relaxed_in": "r²SCAN", "starting_structure": "a calculated one from the Open Quantum Materials Database"}, "ground_state": {"method": "r²SCAN", "program": "dft", "energy_above_hull_meV_per_atom": 125, "magnetic_order": "none"}, "notes_on_the_results": {"notes": ["The plasma frequency is 3.66 eV along b, 3.65 at 2° from a and 2.09 at 2° from the normal to the ab plane, with a root mean square of 3.22. On their own k-mesh, these sums have 0.25 states per eV and atom at the Fermi level.", "The resistivity times λ is 20.1 × 10⁻¹⁶ Ω m² at 3° from a, 20.3 along b and 48.0 at 3° from the normal to the ab plane, with a harmonic mean of 25.0."]}, "run_times": {"this_property": ["r²SCAN single point with band energies, 11 runs (24 atoms, 120 k-points): from 32 s (bands at 57 k-points) to 3.6 min (bands at 971 k-points) on 16 vCPUs, summing to 20 min.", "BoltzTraP2, band interpolation and Boltzmann transport, 5 runs (24 atoms, 7 bands): from 3 s (57 irreducible k-points) to 44 s (2,913 irreducible k-points) on 4 vCPUs (AMD EPYC), summing to 63 s.", "Together these used 5.4 vCPU-hours."]}}